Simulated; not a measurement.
{"material": "amorphous Ge₄₉Te₃₂Se₁₉", "nominal_atomic_percent": {"Ge": 49.0, "Se": 19.0, "Te": 32.0}, "how_its_cells_were_made": "A learned potential (a NEP) cooled 6 melts of about 100 atoms (starting temperature 1200 K) at 0.7 to 2.1 K/ps, under 0.3 GPa, and another, PET-MAD, annealed them. VASP, in r²SCAN+rVV10 without spin, then relaxed each glass's atoms and volume at 0 K. The melts were cooled under a load, which was chosen to bring six trial glasses near their measured densities. So fast a quench leaves more disorder than a real glass has, and the composition may really crystallise or unmix.", "cell": "Number 1 of 6. One cell's values scatter about the glass's.", "atoms_in_the_cell": {"Ge": 49, "Se": 19, "Te": 32}, "structure": {"method": "A learned potential's quench, last relaxed in r²SCAN+rVV10 by our DFT code.", "cubic_cell_side_angstrom": 14.197, "positions_angstrom": {"Ge": [[12.12, 6.39, 11.55], [13.26, 6.47, 2.37], [2.38, 13.61, 10.7], [8.59, 4.95, 1.78], [4.48, 13.16, 0.36], [0.92, 6.51, 8.23], [13.2, 8.15, 7.38], [11.39, 2.28, 11.79], [14.12, 11.91, 4.51], [8.26, 0.56, 2.23], [7.56, 4.69, 13.09], [9.78, 8.6, 3.78], [4.33, 6.11, 12.2], [2.86, 4.51, 3.0], [9.5, 8.64, 14.02], [12.26, 4.18, 8.76], [6.7, 13.38, 13.24], [6.25, 10.2, 2.38], [0.94, 10.26, 7.84], [9.56, 9.64, 7.23], [13.03, 8.21, 0.47], [2.54, 12.03, 6.92], [13.86, 11.0, 11.58], [8.64, 12.63, 5.29], [8.52, 2.67, 9.61], [5.12, 12.81, 7.61], [0.7, 1.03, 9.47], [13.4, 13.28, 6.46], [2.33, 13.32, 13.25], [8.62, 11.38, 11.19], [5.06, 2.28, 8.62], [10.13, 6.3, 9.75], [6.66, 6.47, 8.87], [1.6, 6.59, 10.74], [11.64, 2.75, 2.4], [3.31, 3.89, 5.5], [6.6, 3.39, 5.9], [6.25, 1.9, 1.73], [1.53, 4.26, 7.26], [2.27, 8.58, 4.1], [8.19, 11.06, 8.78], [3.28, 9.52, 13.86], [1.72, 2.48, 1.79], [10.96, 11.06, 5.65], [5.57, 9.42, 6.11], [3.88, 6.61, 1.89], [11.37, 6.65, 4.03], [10.94, 12.74, 13.34], [12.93, 1.04, 3.62]], "Se": [[3.66, 7.87, 10.77], [2.26, 5.07, 12.59], [2.31, 11.97, 4.49], [13.72, 3.06, 7.08], [1.32, 0.03, 7.18], [8.27, 7.36, 2.23], [11.12, 8.54, 8.75], [2.02, 8.03, 1.27], [9.3, 13.64, 11.61], [4.02, 11.08, 1.6], [11.17, 6.65, 13.88], [9.51, 4.03, 11.49], [8.51, 0.78, 4.56], [0.93, 1.85, 4.03], [11.83, 0.67, 5.7], [12.31, 6.19, 6.17], [14.02, 8.0, 11.59], [4.77, 7.93, 3.69], [5.02, 5.24, 6.51]], "Te": [[4.44, 1.52, 5.96], [13.1, 13.7, 11.77], [0.57, 1.01, 13.75], [1.02, 6.03, 4.18], [12.91, 12.95, 2.42], [6.09, 11.72, 4.72], [10.11, 1.64, 0.62], [5.68, 7.05, 0.01], [8.13, 7.8, 10.79], [7.85, 7.95, 6.22], [4.96, 14.12, 10.09], [13.4, 4.14, 1.08], [10.81, 10.25, 12.03], [5.66, 10.35, 8.7], [4.1, 0.6, 2.43], [13.5, 4.01, 11.28], [11.18, 9.82, 1.69], [12.1, 11.88, 8.16], [13.36, 9.38, 4.81], [6.29, 4.09, 3.12], [2.67, 8.18, 7.2], [8.61, 4.77, 7.82], [2.06, 11.0, 10.26], [8.05, 12.36, 1.22], [11.1, 1.73, 9.12], [5.98, 2.51, 13.44], [2.59, 3.05, 9.39], [10.14, 4.26, 3.99], [5.9, 4.54, 10.8], [6.44, 10.75, 12.51], [0.98, 11.15, 13.98], [8.12, 13.5, 7.79]]}}, "density": {"method": "The volume that VASP's r²SCAN+rVV10 gave after the learned potential's quench.", "known_error": "It was about 4% under the measured density in 32 chalcogenide glasses and films.", "g_per_cm3": 5.31}, "thermal_conductivity": {"method": "Calculated by the harmonic theory of Allen and Feldman, in r²SCAN+rVV10 without spin, by our plane-wave PAW DFT code. That relaxed the cell's atoms again at its volume, to 0.003 eV/Å, and found its force constants by perturbation theory, at 300 eV and Γ. They were interpolated to 4×4×4 wavevectors. The long-ranged forces of the Born charges are left out in this cell, where the filled and empty levels at that k-point, which may be a defect's, lie within 0.5 eV, and the levels there are smeared by 0.05 eV. A mode's diffusivity sums its couplings to the others by the heat flux, and we gave that sum's delta function a Gaussian's standard deviation of 0.35 meV, which is four spacings of the lower half of the modes. The modes have Bose–Einstein statistics, and the structure is frozen at every temperature. Anharmonicity, the long free paths of sound waves, any electrons' heat and a film's interfaces are left out.", "known_error": "It usually reads low, and it failed its check on changes. For about 35 chalcogenide glasses and films at room temperature, it gave a median of about 0.75 of the measured value, and 0.6 to 1.15 for eight in ten. Most bulk selenides read about 0.7, as did Ge₂Sb₂Te₅, the best-measured film, while one laboratory's films and two Te-rich glasses mostly read high. It followed the changes among bulk Ge–Ga–Se glasses, but among like tellurides it did worse than assuming none. Other temperatures are unchecked, and many such glasses soften or crystallise below 600 K.", "cautions": ["Some of these results are doubtful; see the notes after them."], "at_300_k_w_per_m_k": 0.179, "along_x_y_and_z_at_300_k_w_per_m_k": [0.186, 0.168, 0.185], "by_temperature_w_per_m_k": {"100 K": 0.165, "150 K": 0.173, "200 K": 0.177, "250 K": 0.179, "300 K": 0.179, "400 K": 0.18, "500 K": 0.181, "600 K": 0.181}, "notes_on_the_results": {"cautions": ["In this cell, some interpolated modes away from Γ are imaginary, and are left out."]}}, "notes_on_the_results": {"remarks": ["1 of the 6 melts showed Bragg peaks at first, and ended amorphous only when cooled again, faster."]}, "run_times": ["r²SCAN+rVV10 relaxation, perturbation theory and Allen–Feldman sums in our DFT code (100 atoms): 1,026 s on 16 vCPUs (AMD EPYC)."]}